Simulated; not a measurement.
{"formula": "Ba2FeO3Br", "space_group": "P4/nmm", "property": "altermagnetism and spin splitting", "method": {"name": "r²SCAN+U+rVV10 (U = 2.5 eV on Fe)", "program": "dft", "known_error": "Its classing of a given order agreed with a second analysis for all 137 antiferromagnets in our tests, so it is as sure as the calculated order and structure."}, "notes": ["In the calculated order, spins are opposed in all of the Fe–Fe pairs at 4.06 Å and in none at 5.74 Å. The real crystal's pattern can be another.", "The remaining notes are on the crystal's structure and ground state.", "In our tests on oxides, the gap in r²SCAN with a U missed measured ones by 0.5 eV on average, and was about as often too wide as too narrow.", "r²SCAN+U+rVV10 can choose the wrong magnetic order, or give one to a crystal that really has none."], "structure": {"origin_choice": 2, "cell": {"a": 4.062, "c": 15.767}, "sites": [["Ba", "2c", 0.25, 0.25, 0.0921], ["Ba", "2c", 0.25, 0.25, 0.3309], ["Fe", "2c", 0.25, 0.25, 0.8026], ["O", "2c", 0.25, 0.25, 0.9222], ["O", "4f", 0.75, 0.25, 0.2178], ["Br", "2c", 0.25, 0.25, 0.5768]], "relaxed_in": "r²SCAN+U+rVV10 (U = 2.5 eV on Fe)", "starting_structure": "a calculated one from the Materials Project"}, "values": {"is_altermagnet": false, "largest_spin_moment_within_a_sphere_μB": 3.75}, "ground_state": {"method": "r²SCAN+U+rVV10", "program": "dft", "energy_above_hull_meV_per_atom": 0, "magnetic_order": "antiferromagnetic"}, "notes_on_the_results": {"notes": ["It isn't an altermagnet, since a translation takes one spin's atoms to the other's, which makes the two spins' bands the same at every k-point. None of the orders that were searched is one."]}}